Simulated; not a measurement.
{"formula": "Rh4PdPt4", "space_group": "I4/mmm", "property": "Bader charges", "method": {"name": "r²SCAN, with Bader's analysis of the density", "program": "our DFT code", "known_error": "In our tests on over 100 crystals, our DFT code's and VASP's mean charges of an element differed by 0.01 e in the median, and by about 0.3 e at most, in perchlorates, where our DFT code's match a calculation with all the electrons."}, "notes": ["A Bader charge is not an oxidation state: in a salt it's usually smaller, and in an alloy it also counts how the atoms share the space.", "Our own script averages the atoms' charges, and gives any maximum of the density on a bond between two like atoms of a non-metal or metalloid to those atoms.", "Electrons between the atoms, as in an electride, count as an atom's unless the density has a maximum there.", "The values leave out spin–orbit coupling.", "The remaining notes are on the crystal's structure and ground state.", "The magnetic orders were compared without spin–orbit coupling, which is strong on Rh, and can change which is lowest.", "r²SCAN can give a metal moments that are too large, or that the real one lacks, and can choose the wrong order."], "values": {"mean_charges_e": {"Rh": 0.19, "Pd": 0.03, "Pt": -0.2}, "mean_basin_volumes_Å3": {"Rh": 13.8, "Pd": 13.8, "Pt": 15.8}}, "structure": {"cell": {"a": 8.254, "c": 3.885}, "sites": [["Rh", "8h", 0.3327, 0.3327, 0], ["Pd", "2a", 0, 0, 0], ["Pt", "8i", 0.3294, 0, 0]], "relaxed_in": "r²SCAN", "starting_structure": "a calculated one from the Alexandria database"}, "ground_state": {"method": "r²SCAN", "program": "our DFT code", "energy_above_hull_meV_per_atom": 25, "magnetic_order": "ferromagnetic"}, "run_times": {"this_property": ["Our DFT code, r²SCAN single point with Bader charges (9 atoms, 648 k-points, spin-polarised): 90 s on 4 vCPUs (AMD EPYC)."]}}